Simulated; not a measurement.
{"formula": "ZnAl2O4", "space_group": "Fd-3m", "property": "the elastic constants, and the bulk, shear and Young's moduli, in a hybrid", "method": {"name": "small strains in a hybrid, starting from the crystal as relaxed in r²SCANh", "program": "dft", "run_in": "r²SCANh", "as_run": ["The DFT code strained the relaxed crystal in r²SCANh. Its stresses are corrected for a coarse k-mesh by runs of r²SCAN."], "in_general": "The crystal is strained slightly along each independent direction, in the hybrid that relaxed it and its own magnetic order. Each cell's atoms are relaxed on a coarse k-mesh, and r²SCAN's change of stress on a fine one corrects for that, except in a magnetic or correlated insulator, or where a strain nearly closes r²SCAN's gap. The moduli are Hill's means at 0 K. The DFT code relaxes the crystal and each strained cell's atoms, and gives the stresses. Our own scripts combine them and fit the constants."}, "notes": ["The DFT code strained the relaxed crystal in r²SCANh. Its stresses are corrected for a coarse k-mesh by runs of r²SCAN."], "values": {"bulk_modulus_in_GPa": 218, "shear_modulus_in_GPa": 113, "Young's_modulus_in_GPa": 288}, "structure": {"origin_choice": 2, "cell": {"a": 8.058}, "sites": [["Zn", "8a", 0.125, 0.125, 0.125], ["Al", "16d", 0.5, 0.5, 0.5], ["O", "32e", 0.2642, 0.2642, 0.2642]], "relaxed_in": "r²SCANh", "starting_structure": "a measured one from the Crystallography Open Database"}, "notes_on_the_results": {"notes": ["Elastic constants in GPa (atoms relaxed under strains of about 1%): C₁₁ = 313, C₁₂ = 171, C₄₄ = 153.", "A polycrystal, by Hill's mean: bulk modulus 218 GPa, shear modulus 113 GPa, Young's modulus 288 GPa, Poisson's ratio 0.28.", "Held at the hybrid's lattice and not its own, and with its atoms relaxed, r²SCAN gives a bulk modulus of 219 GPa and a shear modulus of 110 GPa."]}, "run_times": {"this_calculation": ["r²SCAN relaxation in a fixed cell for the elastic constants, 3 runs (14 atoms, 5×5×5 k-mesh): from 9 s (3 steps) to 59 s (5 steps) on 4 vCPUs (AMD EPYC), summing to 96 s.", "r²SCANh relaxation in a fixed cell for the elastic constants, 2 runs (14 atoms, 3×3×3 k-mesh, 3 steps): 26 to 32 s each on 16 vCPUs.", "r²SCAN single point for the elastic constants, 4 runs (14 atoms): from 3 s (3×3×3 k-mesh) to 5 s (5×5×5 k-mesh) on 4 vCPUs (AMD EPYC), summing to 15 s.", "Together these used 23 vCPU-minutes."]}}